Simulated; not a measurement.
{"formula": "LaYCu2O2Te2", "space_group": "P4mm", "property": "spin–orbit splittings at the band edges", "method": {"name": "r²SCAN with spin–orbit coupling", "program": "dft", "known_error": "In our tests on 11 semiconductors with no atom heavier than tellurium, r²SCAN's split-off energies were typically 5% under the measured ones (in Carrier and Wei, arXiv:cond-mat/0403409), while its gaps are usually too narrow, and its spin splittings have had only one test against measurement (Sakano et al., arXiv:1205.3005)."}, "notes": ["The bands, and so the gap, were made self-consistent with spin–orbit coupling, with no atom moved.", "Coordinates of k are in the reciprocal axes of the conventional cell.", "The remaining notes are on the crystal's structure and ground state.", "r²SCAN puts Cu's and Ag's filled d levels too high, so such a compound's gap is typically 0.6 to 1.1 eV too narrow, and can close.", "With spin–orbit coupling a gap in r²SCAN is usually too narrow, so it needn't be nearer the real one than the gap without."], "caution": "Some of these results are doubtful; see the notes after them.", "structure": {"cell": {"a": 4.079, "c": 9.401}, "sites": [["La", "1a", 0, 0, 0], ["Y", "1b", 0.5, 0.5, 0.24], ["Cu", "2c", 0.5, 0, 0.6211], ["O", "2c", 0.5, 0, 0.1323], ["Te", "1a", 0, 0, 0.4416], ["Te", "1b", 0.5, 0.5, 0.7997]], "relaxed_in": "r²SCAN", "starting_structure": "a calculated one from the Open Quantum Materials Database"}, "values": {"r²SCAN_gap_without_the_coupling_eV": 1.5, "r²SCAN_gap_with_the_coupling_eV": 1.31, "valence_top_at": "Γ", "conduction_bottom_at": "near k = (0.46, 0.46, 0)", "valence_spin_splitting_meV": 0, "valence_spin_splitting_coefficient_α_eV_Å": "under 0.05", "conduction_spin_splitting_meV": 15, "conduction_spin_splitting_coefficient_α_eV_Å": 0.1}, "ground_state": {"method": "r²SCAN", "program": "dft", "energy_above_hull_meV_per_atom": 38, "magnetic_order": "none"}, "notes_on_the_results": {"notes": ["Without the coupling, the valence edge at Γ has three levels within 890 meV. With it, the second pair of levels there lies 288 meV lower than the first, and the third 1.12 eV lower. The closest fit to one threefold level has a split-off energy of 497 meV. That doesn't count as a value, since levels so far apart may be unrelated, and fit by chance.", "Without the coupling, the conduction edge isn't a threefold level that lies clear of the other bands, so it gets no split-off energy.", "Spins at the valence edge: the band's two branches lie within 1 meV of each other. Near Γ they have no splitting that is linear in k, or one with a coefficient under 0.05 eV Å. The fit gives about 0.005, which is too small to be resolved here.", "Spins at the conduction edge: the band's two branches lie 15 meV apart. The edge lies 0.091 Å⁻¹ from M, where time reversal makes them meet, and 8.0 meV lower than the band there. Near M they part by 2αk, with a linear coefficient α of 0.10 eV Å across [0 0 1] and next to nothing along it. The spins circle round the point at right angles to k, in Rashba's pattern. Their component along any one axis makes up at most 50% of their squared length, with each direction of k weighted by its splitting squared. Rashba's pattern makes up 100% of the spins' squared length, with the same weights."]}, "run_times": {"this_property": ["r²SCAN+SOC single point with band energies (8 atoms, 64 k-points, with a search for the band edges over many further k-points): 70 s on 16 vCPUs (AMD EPYC)."]}}